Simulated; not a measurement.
{"material": "GaN with Er on 50% of the cation sites, stress-free", "wanted": "its permittivity, stiffness and piezoelectric constants", "series": ["GaN with 24 X on cation sites, in a cell of 48 formula units, stress-free: the element X changes", "GaN with n Er on cation sites, in a cell of 48 formula units, stress-free: the number n changes"], "method": "Plane-wave PAW DFT in our DFT code, at 0 K, in a neutral periodic cell of 48 formula units, Ga24Er24N48, with a smooth cutoff centred at 570 eV (510 in HSE06). Structures were searched with the learned potential PET-MAD, and relaxed on the forces of r²SCAN+rVV10. The cations are in one fixed quasi-random arrangement. The cell's a and c are relaxed, and it keeps its hexagonal shape. The 4f shell of Er is held in the core. Values in r²SCAN, PBEsol, LDA and HSE06 are each relaxed again in that functional, on its own lattice. Gaps are between the last filled and the first empty level on four k-points that include Γ, after a search for lower electronic states. Optical permittivities and Born charges are by perturbation theory, on k-points that our DFT code refines. The ions' harmonic response, the stiffness and the Berry phases are by finite differences on a shifted 2×2×2 k-mesh, and in HSE06 on those four points.", "definitions": "Permittivities are relative and at fixed strain, stiffnesses are at fixed field, and piezoelectric constants are the proper ones. All are those of one domain, with no part from moving walls, hopping defects or a change of phase. Axis 3 is c, from a cation to the anion that it bonds along c, and the tensors are averaged about it. d33f = e33/C33 and e31f = e31 − e33·C13/C33 are a clamped film's, kt² = e33²/(e33² + ε₀·ε33·C33), and the sound speed is the longitudinal one at open circuit. The effective polar frequency is that at which one vibration with all the Born charges' strength would give the ions' part of the permittivity. The shifts are means along axis 3, for a field or a strain along it, and linearity is tested only there. Coordinations are Hoppe's effective ones.", "known_errors": ["Mean errors of r²SCAN+rVV10 against measurements at room temperature, with marks that were set beforehand: undoped wurtzites' stiffness, 5% on 15 values (mark 10%); undoped wurtzites' piezoelectric constants, 17% on 6 values (mark 20%); undoped wurtzites' static permittivity, 8% on 5 values (mark 15%); d33 in wurtzite alloys other than AlScN, 57% on 4 values (mark 30%), which misses; their gain in d33, 37% on 6 changes with doping (mark 50%); wurtzites' optical permittivity, 12% on 11 values (mark 10%) and 37% on 5 changes with doping (mark 50%), which misses.", "For GaN alone, the sizes were off by these amounts: static permittivity +0 to +1% (2 values); stiffness −2 to +5% (5 values); optical permittivity +1% (1 value).", "Most alloys' measured values are films' or resonators', and laboratories differ by up to about half, so that error may not all be the method's. Strained films, GaN's piezoelectric constants and hosts other than AlN, GaN and ZnO weren't checked against measurements.", "Against denser k-meshes, in three alloys, the semilocal permittivities, stiffnesses and e33 moved by 0.2% at most, and the shears' e by under 2%.", "In 8 polar cells VASP, along our DFT code's patterns of shifts, differed on average by 12.6% in the ions' part of ε33, 1.2% in e33 and 0.3% in C33.", "In 12 nitride alloys, the standard deviation between two or three quasi-random arrangements was 0 to 8% in e33, 1 to 12% in d33f and 0 to 5% in ε33."], "doubts": ["Some of these results are doubtful; see the notes after them."], "phases": {"wurtzite": {"static_permittivity_33": {"r²SCAN+rVV10": 15.61, "r²SCAN": 15.64, "PBEsol": 16.37, "LDA": 15.97, "HSE06": 15.29}, "static_permittivity_11": {"r²SCAN+rVV10": 11.86, "r²SCAN": 11.81, "PBEsol": 12.8, "LDA": 12.75, "HSE06": 11.36}, "optical_permittivity_33": {"r²SCAN+rVV10": 6.18, "r²SCAN": 6.14, "PBEsol": 6.81, "LDA": 6.73, "HSE06": 5.74}, "optical_permittivity_11": {"r²SCAN+rVV10": 6.04, "r²SCAN": 5.99, "PBEsol": 6.59, "LDA": 6.55, "HSE06": 5.58}, "e33_C_per_m2": {"r²SCAN+rVV10": 2.43, "r²SCAN": 2.34, "PBEsol": 2.42, "LDA": 2.5, "HSE06": 2.36}, "e31_C_per_m2": {"r²SCAN+rVV10": -0.58, "r²SCAN": -0.56, "PBEsol": -0.5, "LDA": -0.52, "HSE06": -0.58}, "e15_C_per_m2": {"r²SCAN+rVV10": -0.21, "r²SCAN": -0.19, "PBEsol": -0.16, "LDA": -0.15, "HSE06": -0.2}, "d33_pm_per_V": {"r²SCAN+rVV10": 35.5, "r²SCAN": 32.7, "PBEsol": 40.2, "LDA": 42.1, "HSE06": 33.0}, "d31_pm_per_V": {"r²SCAN+rVV10": -14.8, "r²SCAN": -13.5, "PBEsol": -17.1, "LDA": -18.3, "HSE06": -13.5}, "d15_pm_per_V": {"r²SCAN+rVV10": -3.0, "r²SCAN": -2.9, "PBEsol": -2.5, "LDA": -2.3, "HSE06": -2.8}, "d33f_pm_per_V": {"r²SCAN+rVV10": 14.48, "r²SCAN": 14.05, "PBEsol": 15.38, "LDA": 14.98, "HSE06": 14.34}, "e31f_C_per_m2": {"r²SCAN+rVV10": -2.3, "r²SCAN": -2.17, "PBEsol": -2.26, "LDA": -2.37, "HSE06": -2.21}, "thickness_coupling_kt2_percent": {"r²SCAN+rVV10": 20.3, "r²SCAN": 19.2, "PBEsol": 20.4, "LDA": 20.9, "HSE06": 20.0}, "C33_GPa": {"r²SCAN+rVV10": 168, "r²SCAN": 166, "PBEsol": 157, "LDA": 167, "HSE06": 165}, "C11_GPa": {"r²SCAN+rVV10": 197, "r²SCAN": 199, "PBEsol": 182, "LDA": 187, "HSE06": 203}, "C12_GPa": {"r²SCAN+rVV10": 125, "r²SCAN": 121, "PBEsol": 116, "LDA": 124, "HSE06": 120}, "C13_GPa": {"r²SCAN+rVV10": 118, "r²SCAN": 115, "PBEsol": 114, "LDA": 123, "HSE06": 114}, "C44_GPa": {"r²SCAN+rVV10": 67, "r²SCAN": 67, "PBEsol": 63, "LDA": 66, "HSE06": 70}, "sound_speed_along_c_km_per_s": {"r²SCAN+rVV10": 5.18, "r²SCAN": 5.15, "PBEsol": 5.02, "LDA": 5.11, "HSE06": 5.16}, "gap_eV": {"r²SCAN+rVV10": 2.22, "r²SCAN": 2.24, "PBEsol": 1.82, "LDA": 1.96, "HSE06": 2.92}, "lattice_constants_A": {"r²SCAN+rVV10": [3.523, 5.228], "r²SCAN": [3.529, 5.256], "PBEsol": [3.518, 5.23], "LDA": [3.486, 5.173], "HSE06": [3.535, 5.258]}, "what_explains_them_in_r²SCAN+rVV10": {"c_over_a": 1.484, "mean_u": 0.404, "least_and_most_buckling_of_a_column_A": [0.29, 0.68], "volume_per_cation_site_A3": 28.09, "density_g_per_cm3": 7.831, "by_element": {"Ga": {"coordination": 3.9, "bond_A": 1.975, "bader_charge_e": 1.6, "born_charge_11_33_e": [2.76, 2.81], "shift_against_N_pm_per_MV_per_cm": 0.35, "shift_against_N_pm_per_percent_of_strain": 1.0}, "Er": {"coordination": 4.1, "bond_A": 2.235, "bader_charge_e": 1.91, "born_charge_11_33_e": [2.99, 3.38], "shift_against_N_pm_per_MV_per_cm": 0.57, "shift_against_N_pm_per_percent_of_strain": 2.42}, "N": {"coordination": 3.6, "bond_A": 2.067, "bader_charge_e": -1.76, "born_charge_11_33_e": [-2.88, -3.09]}}, "largest_shear_stress_that_the_held_shape_leaves_GPa": 0.6, "effective_polar_frequency_11_33_per_cm": [451, 380], "ions'_part_of_the_permittivity_33": {"linear": 9.43, "between fields of ±1 MV/cm": 9.44}, "with_the_ions_clamped": {"e33_C_per_m2": -0.66, "C33_GPa": 311}, "ions'_part_of_e33_C_per_m2": {"linear": 3.09, "between strains of ±0.5%": 3.08}}}}, "changes": {"from": "GaN, stress-free", "the wurtzite phase's static permittivity along c": {"r²SCAN+rVV10": 5.07, "r²SCAN": 5.01, "PBEsol": 5.18, "LDA": 5.27, "HSE06": 5.01, "methods_agree_on_the_sign": "yes"}, "the wurtzite phase's e33, in C/m²": {"r²SCAN+rVV10": 1.64, "r²SCAN": 1.61, "PBEsol": 1.67, "LDA": 1.69, "HSE06": 1.59, "methods_agree_on_the_sign": "yes"}, "the wurtzite phase's d33 with its plane clamped, in pm/V": {"r²SCAN+rVV10": 12.52, "r²SCAN": 12.23, "PBEsol": 13.42, "LDA": 13.0, "HSE06": 12.42, "methods_agree_on_the_sign": "yes"}, "the wurtzite phase's thickness coupling kt², in %": {"r²SCAN+rVV10": 18.7, "r²SCAN": 17.8, "PBEsol": 18.9, "LDA": 19.2, "HSE06": 18.4, "methods_agree_on_the_sign": "yes"}, "the wurtzite phase's C33, in GPa": {"r²SCAN+rVV10": -236, "r²SCAN": -233, "PBEsol": -225, "LDA": -242, "HSE06": -236, "methods_agree_on_the_sign": "yes"}}, "r²SCAN+rVV10_structure_of_the_wurtzite_phase": {"cell_A": [[10.569, 0.0, 0.0], [0.0, 12.204, 0.0], [0.0, 0.0, 10.455]], "fractional_positions": {"Ga": "0.9937 0.0068 0.9996; 0.1662 0.2396 0.9982; 0.9983 0.0216 0.5046; 0.1410 0.2592 0.5108; 0.9919 0.1775 0.7582; 0.1545 0.4081 0.7591; 0.9888 0.6615 0.2620; 0.9877 0.4847 0.5181; 0.9942 0.6564 0.7478; 0.3392 0.1822 0.2669; 0.5030 0.4105 0.2645; 0.5181 0.2526 0.5115; 0.5206 0.9227 0.2603; 0.5087 0.9303 0.7514; 0.8331 0.2510 0.9959; 0.6751 0.0125 0.5080; 0.8334 0.2506 0.5167; 0.6765 0.1692 0.7529; 0.8277 0.4108 0.7539; 0.6640 0.4900 0.0017; 0.8332 0.9133 0.2714; 0.6808 0.4911 0.5100; 0.8299 0.7036 0.5152; 0.6815 0.6549 0.7640", "Er": "0.9940 0.1649 0.2413; 0.1541 0.4084 0.2382; 0.9874 0.4926 0.9771; 0.1562 0.7509 0.0085; 0.1556 0.9279 0.2411; 0.1418 0.7539 0.4886; 0.1623 0.9271 0.7530; 0.3430 0.0146 0.0129; 0.5039 0.2554 0.9906; 0.3440 0.0100 0.4755; 0.3285 0.1736 0.7237; 0.5094 0.4218 0.7312; 0.3348 0.4916 0.0027; 0.5059 0.7528 0.9762; 0.3383 0.6708 0.2601; 0.3239 0.4829 0.4882; 0.5220 0.7554 0.5145; 0.3215 0.6644 0.7356; 0.6900 0.0000 0.9879; 0.6636 0.1622 0.2529; 0.8238 0.4202 0.2542; 0.8440 0.7557 0.9966; 0.6694 0.6667 0.2390; 0.8411 0.9156 0.7081", "N": "0.9706 0.9943 0.1870; 0.1820 0.2305 0.1874; 0.9905 0.1769 0.4533; 0.1329 0.4082 0.4481; 0.0049 0.0313 0.6895; 0.1381 0.2605 0.6955; 0.9976 0.1696 0.9513; 0.1619 0.3946 0.9528; 0.9891 0.5163 0.1868; 0.1489 0.7444 0.2321; 0.9792 0.6381 0.4510; 0.1479 0.9363 0.4532; 0.9943 0.4919 0.7118; 0.1382 0.7500 0.7030; 0.0004 0.6637 0.9296; 0.1600 0.9329 0.9760; 0.3578 0.0164 0.2343; 0.4889 0.2587 0.2068; 0.3332 0.1987 0.4644; 0.5247 0.4094 0.4617; 0.3495 0.9918 0.6936; 0.5224 0.2446 0.7008; 0.3221 0.1786 0.9334; 0.5117 0.4261 0.9375; 0.3420 0.4892 0.2315; 0.5012 0.7713 0.2007; 0.3352 0.6702 0.4789; 0.5329 0.9279 0.4473; 0.3089 0.4842 0.7046; 0.5234 0.7500 0.7284; 0.3266 0.6652 0.9547; 0.5079 0.9288 0.9347; 0.6790 0.9841 0.2015; 0.8273 0.2545 0.1812; 0.6746 0.1715 0.4633; 0.8325 0.4067 0.4673; 0.6619 0.0124 0.6989; 0.8320 0.2523 0.7036; 0.6841 0.1732 0.9416; 0.8098 0.4029 0.9412; 0.6430 0.4905 0.1884; 0.8495 0.7584 0.2120; 0.6776 0.6442 0.4494; 0.8389 0.9345 0.4633; 0.6910 0.5061 0.6946; 0.8341 0.7264 0.6959; 0.6803 0.6459 0.9545; 0.8636 0.9217 0.9187"}}, "notes_on_the_results": {"doubts": ["The wurtzite phase's softest strain has a modulus of 40 GPa in r²SCAN+rVV10, 42 GPa in r²SCAN, 31 GPa in PBEsol, 21 GPa in LDA and 44 GPa in HSE06, so the constants d that involve it are uncertain."]}, "run_times": ["one phase's search with PET-MAD, and its r²SCAN+rVV10 relaxations in our DFT code (96 atoms): 297 s on 4 vCPUs (AMD EPYC).", "one phase's search with PET-MAD, and its r²SCAN+rVV10 relaxations in our DFT code (96 atoms): 225 s on 8 vCPUs (AMD EPYC).", "r²SCAN+rVV10 relaxations and responses to fields and strains, for 1 phase, in our DFT code (96 atoms): 138 s on one H200.", "the phases relaxed again in r²SCAN, in our DFT code, with steps from PET-MAD (96 atoms): 97 s on 4 vCPUs (AMD EPYC).", "r²SCAN relaxations and responses to fields and strains, for 1 phase, in our DFT code (96 atoms): 109 s on one H200.", "the phases relaxed again in PBEsol, in our DFT code, with steps from PET-MAD (96 atoms): 70 s on 4 vCPUs (AMD EPYC).", "PBEsol relaxations and responses to fields and strains, for 1 phase, in our DFT code (96 atoms): 90 s on one H100.", "the phases relaxed again in LDA, in our DFT code, with steps from PET-MAD (96 atoms): 107 s on 4 vCPUs (AMD EPYC).", "LDA relaxations and responses to fields and strains, for 1 phase, in our DFT code (96 atoms): 78 s on one H200.", "HSE06 relaxations and responses to fields and strains, for 1 phase, in our DFT code (96 atoms): 283 s on one H100."]}